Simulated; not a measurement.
{"formula": "SrMgAuZn2", "space_group": "Imm2", "property": "relaxed structure and formation energy", "method": {"name": "r²SCAN", "program": "dft", "known_error": "On alloys and other crystals with few anions or none in our tests, it missed measured formation enthalpies by 0.05 eV per atom and volumes by 1.5% on average. Its competing phases and elements may have used any of our builds. Put on one zero, their energies agreed within 0.13 meV per atom in nine of ten, but about one magnetic run in fifty ended in another state."}, "notes": ["A learned potential took the relaxation's first steps, and DFT finished it. No distortion of lower symmetry was looked for, except any that an order of spins or orbitals brings, so the crystal may be unstable against one.", "The values with spin–orbit coupling rest on a further run, with no atom moved. All the others leave it out.", "The hull is built from a list of measured and predicted phases of these elements, in the same method. Most of those were relaxed by a learned potential and then loosely by DFT, which in a few left the potential's cell as it was.", "In our tests the cohesive energies of 22 transition metals missed by 0.4 eV per atom on average, and a compound carries its elements' errors in proportion.", "The states at the Fermi level are averaged over about 0.1 eV.", "A label such as Zn1 counts that element's sites, in the structure's order.", "The formation energy is relative to fcc Sr (ferromagnetic in r²SCAN, unlike the real metal; the moments lower that metal by about 8 meV per Sr atom), hcp Mg, fcc Au and hcp Zn.", "Our list of phases has no other structure of this formula, so none was compared."], "structure": {"cell": {"a": 4.246, "b": 4.342, "c": 11.915}, "sites": [["Sr", "2a", 0, 0, 0], ["Mg", "2b", 0, 0.5, 0.2467], ["Au", "2a", 0, 0, 0.6072], ["Zn", "2a", 0, 0, 0.3863], ["Zn", "2b", 0, 0.5, 0.751]], "relaxed_in": "r²SCAN", "before_relaxation": {"source": "a calculated one from the Alexandria database", "space_group": "Imm2", "cell": {"a": 4.304, "b": 4.377, "c": 12.032}, "sites": [["Sr", "2a", 0, 0, 0], ["Mg", "2b", 0, 0.5, 0.2469], ["Au", "2a", 0, 0, 0.6073], ["Zn", "2a", 0, 0, 0.3864], ["Zn", "2b", 0, 0.5, 0.7517]]}}, "values": {"formation_energy_eV_per_atom": -0.416, "energy_above_hull_meV_per_atom": 50, "cohesive_energy_eV_per_atom": 2.39, "band_gap_eV": 0.0, "states_at_fermi_level_per_eV_per_atom": 0.51, "unenhanced_sommerfeld_coefficient_mJ_per_K2_per_mol_of_atoms": 1.2, "density_g_per_cm3": 6.65, "volume_Å3_per_atom": 21.97, "magnetic_order": "none", "formation_energy_with_spin_orbit_eV_per_atom": -0.424, "band_gap_with_spin_orbit_eV": 0.0, "states_at_fermi_level_with_spin_orbit_per_eV_per_atom": 0.52, "dimensions_of_bonding": 3, "is_polar": true, "nearest_neighbours_Å": {"Au–Zn": 2.63, "Zn–Zn": 2.67, "Mg–Au": 2.7, "Sr–Au": 3.29}, "neighbours": {"Sr": "4 Au at 3.29 Å, 8 Zn (4 at 3.33, 2 at 3.67 and 2 at 3.68 Å) and 4 Mg (2 at 3.65 and 2 at 3.69 Å)", "Mg": "2 Au at 2.70 Å, 6 Zn (2 at 2.73 and 4 at 3.04 Å) and 4 Sr (2 at 3.65 and 2 at 3.69 Å) [distorted cuboctahedron]", "Au": "3 Zn (1 at 2.63 and 2 at 2.77 Å), 2 Mg at 2.70 Å and 4 Sr at 3.29 Å", "Zn1": "1 Au at 2.63 Å, 2 Zn at 2.67 Å, 2 Mg at 2.73 Å and 4 Sr at 3.33 Å", "Zn2": "2 Zn at 2.67 Å, 2 Au at 2.77 Å, 4 Mg at 3.04 Å and 4 Sr (2 at 3.67 and 2 at 3.68 Å) [distorted cuboctahedron]"}, "lowest_mixture_of_other_formulas": [{"formula": "SrZn5", "space_group": "Pnma", "share_of_atoms": 0.48, "formation_energy_eV_per_atom": -0.26, "structure_is_from": "the Materials Project"}, {"formula": "SrMg2Au2", "space_group": "I4/mmm", "share_of_atoms": 0.3, "formation_energy_eV_per_atom": -0.664, "structure_is_from": "OQMD"}, {"formula": "Sr2Mg4Au3", "space_group": "P-62m", "share_of_atoms": 0.18, "formation_energy_eV_per_atom": -0.606, "structure_is_by_analogy": true}, {"formula": "SrAu", "space_group": "P2_1/m", "share_of_atoms": 0.04, "formation_energy_eV_per_atom": -0.822, "structure_is_from": "the Materials Project"}], "energy_above_that_mixture_meV_per_atom": 50}, "notes_on_the_results": {"notes": ["No lower state came from starting with parallel spins."]}, "run_times": {"relaxation_and_ground_state": ["The learned potential PET-MAD, first guess at the structure, which DFT may not use (5 atoms): 11 s on 4 vCPUs (AMD EPYC).", "r²SCAN single point, 5 runs (5 atoms): from 8 s (288 k-points, light settings) to 22 s (864 k-points) on 4 vCPUs (AMD EPYC), summing to 72 s.", "r²SCAN relaxation (5 atoms, 432 k-points, 5 steps): 23 s on 4 vCPUs (AMD EPYC).", "r²SCAN single point with band energies (5 atoms, 392 k-points, bands at 306 k-points): 27 s on 4 vCPUs (AMD EPYC).", "r²SCAN single point with density of states (5 atoms, 243 k-points, 1,944-point k-mesh for the density of states): 22 s on 4 vCPUs (AMD EPYC).", "r²SCAN+SOC single point with density of states (5 atoms, 243 k-points, 1,944-point k-mesh for the density of states): 30 s on 16 vCPUs (AMD EPYC).", "Together these used 18 vCPU-minutes."]}}